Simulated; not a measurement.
{"formula": "SbO2", "space_group": "Pna2_1", "property": "dielectric response", "method": {"name": "r²SCAN perturbation theory, at 0 K", "program": "dft", "known_error": "In our tests against measurements, in r²SCAN, electronic permittivities of main-group and closed-shell compounds were typically 4% too high (65 crystals), and static ones under 20 were 4% off (85, mostly measured at room temperature)."}, "notes": ["The indices and the reflectance, at normal incidence, hold well below the gap and above the vibrations, and the polarisability is by Clausius and Mossotti's relation. A single permittivity is a mean over directions, and the single index and the reflectance follow from the mean electronic permittivity. The principal indices are listed lowest first, and the birefringence is their spread.", "Tensors have x along a and y in the plane of a and b, and a Born tensor is that of the atom at its site's listed position, with a row for each direction of the field. An element's sites are numbered in the structure's order.", "The listed frequencies are harmonic, at Γ and transverse, with each degenerate set given once. Stability away from Γ wasn't calculated.", "The static permittivity is for a cell that keeps its shape, so it leaves out any part from a piezoelectric strain.", "The values leave out spin–orbit coupling.", "The remaining notes are on the crystal's structure and ground state.", "The gap in r²SCAN is typically 20 to 30% too narrow, by our tests."], "caution": "Some of these results are doubtful; see the notes after them.", "values": {"static_permittivity": 18.3, "electronic_permittivity": 4.8, "ionic_permittivity": 13.5, "refractive_index": 2.19, "principal_refractive_indices": [2.11, 2.23, 2.232], "birefringence": 0.123, "reflectance_below_the_gap": 0.139, "electronic_polarisability_Å3_per_formula_unit": 5.22, "static_permittivity_tensor": [[19.4, 0, 0], [0, 12.1, 0], [0, 0, 23.4]], "electronic_permittivity_tensor": [[4.98, 0, 0], [0, 4.45, 0], [0, 0, 4.97]], "born_charges_e": [{"site": "Sb1", "mean": 4.19, "tensor": [[4.51, -0.13, -0.26], [-0.12, 3.56, 0.21], [-0.51, 0.22, 4.5]]}, {"site": "Sb2", "mean": 5.32, "tensor": [[5.19, 0.41, -0.17], [-0.17, 5.19, -0.09], [-0.01, 0.2, 5.58]]}, {"site": "O1", "mean": -2.3, "tensor": [[-2.24, -0.8, -0.08], [-0.76, -2.34, -0.59], [0.13, -0.44, -2.31]]}, {"site": "O2", "mean": -2.46, "tensor": [[-2.49, 1.16, -0.11], [0.53, -2.0, -0.73], [-0.26, -0.84, -2.89]]}, {"site": "O3", "mean": -2.24, "tensor": [[-2.47, 0.78, 0.15], [0.74, -2.28, -0.13], [0.06, -0.13, -1.98]]}, {"site": "O4", "mean": -2.51, "tensor": [[-2.48, -0.96, 0.28], [-0.49, -2.14, -0.75], [0.34, -0.95, -2.91]]}], "infrared_active_frequencies_cm-1": [65, 78, 85, 92, 117, 130, 137, 143, 179, 180, 191, 198, 201, 214, 218, 224, 234, 243, 262, 266, 270, 282, 283, 284, 297, 304, 338, 348, 356, 396, 411, 420, 424, 427, 451, 461, 468, 491, 519, 579, 599, 602, 616, 631, 678, 703, 718, 728, 737, 738, 809], "permittivity_that_each_adds": [0.66, 0.05, 0.0, 1.4, 0.1, 0.01, 0.14, 0.0, 0.14, 3.3, 0.0, 0.0, 0.03, 0.01, 0.4, 0.56, 0.94, 0.01, 0.18, 0.02, 0.01, 0.3, 0.09, 0.22, 0.08, 0.0, 1.59, 0.46, 0.38, 0.01, 0.17, 0.96, 0.0, 0.25, 0.01, 0.0, 0.01, 0.01, 0.04, 0.17, 0.11, 0.0, 0.1, 0.25, 0.07, 0.0, 0.16, 0.0, 0.1, 0.0, 0.0], "other_optical_frequencies_cm-1": [55, 103, 107, 145, 223, 238, 261, 281, 319, 348, 410, 431, 464, 483, 599, 640, 738, 808], "highest_polar_longitudinal_frequency_cm-1": 814}, "measured": ["Measured: refractive index 2 (cervantite, at 589 nm).", "Measured: static permittivity 10.1 (cervantite, at 1.75-2 MHz).", "Measured: static permittivity 10.1 (at about 2 MHz)."], "structure": {"cell": {"a": 5.458, "b": 4.839, "c": 11.852}, "sites": [["Sb", "4a", 0.0228, 0.0378, 0], ["Sb", "4a", 0.1303, 0.5011, 0.2485], ["O", "4a", 0.0772, 0.8011, 0.8051], ["O", "4a", 0.1502, 0.6658, 0.4064], ["O", "4a", 0.1537, 0.2976, 0.6925], ["O", "4a", 0.1811, 0.34, 0.0942]], "relaxed_in": "r²SCAN", "starting_structure": "a measured one from the Crystallography Open Database"}, "ground_state": {"method": "r²SCAN", "program": "dft", "energy_above_hull_meV_per_atom": 0, "magnetic_order": "none"}, "notes_on_the_results": {"notes": ["The k-mesh may be coarse for the vibrations. It wasn't refined further, since a small error in their forces would change the static permittivity by under 4%.", "Of the 13.5 that the ions add to the mean permittivity, 3.30 comes from the vibration at 180 cm⁻¹ (kinetic energy 54% Sb and 46% O), 1.59 from that at 338 cm⁻¹ (86% O and 14% Sb) and 1.40 from that at 92 cm⁻¹ (68% Sb and 32% O). The lowest vibration that adds 0.1 or more is at 65 cm⁻¹ (87% Sb and 13% O), and adds 0.66. The polar vibrations' mean frequency, weighted by what each adds and taken over inverse squares, is 159 cm⁻¹.", "The lowest optical vibration's kinetic energy is 85% Sb and 15% O, and the highest one's 100% O."]}, "run_times": {"this_property": ["r²SCAN DFPT Γ-point phonons, permittivity and Born charges with their ground state (24 atoms, 48 k-points, further k-points of its own for the field's response): 94 s on 16 vCPUs (AMD EPYC)."]}}